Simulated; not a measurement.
{"formula": "Sc5Co2Rh", "space_group": "I4/mcm", "property": "altermagnetism and spin splitting", "method": {"name": "r²SCAN", "program": "dft", "known_error": "Its classing of a given order agreed with a second analysis for all 137 antiferromagnets in our tests, so it is as sure as the calculated order and structure."}, "notes": ["The remaining notes are on the crystal's structure and ground state.", "r²SCAN puts the magnetic metals Cr, Fe and Co too low in energy beside many of their compounds, so one that has been made can seem unstable, most of all where that element is among its competing phases.", "r²SCAN can give a metal moments that are too large, or that the real one lacks, and can choose the wrong order."], "caution": "The crystal's structure or ground state is in some doubt; see the notes after the results.", "structure": {"cell": {"a": 6.583, "c": 13.619}, "sites": [["Sc", "4c", 0, 0, 0], ["Sc", "16l", 0.1775, 0.6775, 0.1432], ["Co", "8h", 0.3841, 0.8841, 0], ["Rh", "4a", 0, 0, 0.25]], "relaxed_in": "r²SCAN", "starting_structure": "a calculated one from the Alexandria database"}, "values": {"is_altermagnet": false, "largest_spin_moment_within_a_sphere_μB": 0.79}, "ground_state": {"method": "r²SCAN", "program": "dft", "energy_above_hull_meV_per_atom": 53, "magnetic_order": "antiferromagnetic", "kind_of_order_is_decided_in_this_method": false}, "notes_on_the_results": {"notes": ["In the calculated order, spins are parallel out to 6.58 Å, and opposed in all of the Co–Co pairs at 6.98 Å and in none at 7.15 Å. The real crystal's pattern can be another.", "It isn't an altermagnet, since a translation takes one spin's atoms to the other's, which makes the two spins' bands the same at every k-point. None of the orders that were searched is one.", "The remaining notes are on the crystal's structure and ground state.", "The magnetic order is undecided, since the lowest states are too close to rank with confidence."]}}